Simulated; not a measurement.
{"series": "Knocking atoms off bare cubic TaN(100), along the normal", "what_changes": "the kicked atoms", "about": "These values are gathered from the members' own records, and the series may have further members that aren't given here. A pair of members is compared in the methods that have both. The methods disagree on it if two put it in opposite orders, each by more than any stated margin, and it's otherwise too close to tell if one is within that margin. Signs are counted likewise. A percentage is null where the mean size is within the margin. Agreement between methods doesn't show that they're right.", "quantities": [{"quantity": "the least kick that takes it off, in eV", "methods_and_checks": ["Molecular dynamics in r²SCAN in VASP, on few k-points, with each threshold found to within 3%. Where surfaces are compared, each has one site, chosen for its few bonds to the host, and beside a foreign atom if any is. It needn't be the easiest site. A group's atoms all get the same velocity, and the threshold for a recoil of just one of them could be quite different. A sample was searched again in other functionals. Three thresholds in r²SCAN were checked against electron-beam damage. A threshold's largest part is the energy to free an atom, which was checked by 24 elements' cohesive energies, without zero-point or spin–orbit terms. In r²SCAN those are a mean of 0.36 eV (6%) off, and the differences between elements 0.51 eV (25%), of which 94% have the right sign. The three thresholds meet the marks that were set beforehand, and those differences miss theirs, of 20%. Neither check has a surface of this sort, so it's unchecked."], "members": [{"member": "N from atom 57, with 5 bonds to Ta", "note": "Its own record lists doubts.", "r²SCAN": 7.78}, {"member": "Ta from atom 48, with 5 bonds to N", "note": "Its own record lists doubts.", "r²SCAN": 9.23}]}, {"quantity": "the frozen removal energy, in eV", "methods_and_checks": ["In VASP, on few k-points. The energy to take the kicked atoms far away with every atom frozen, theirs and the slab's, as single points on the r²SCAN structure. The slab and the free atoms are each neutral, and each the lowest that a few starting spins led to. The other methods start from r²SCAN's electronic states, and only rVV10 has long-range dispersion. Nothing relaxes, so it's more than a desorption energy. It can't be measured."], "members": [{"member": "N from atom 57, with 5 bonds to Ta", "note": "Its own record lists doubts.", "r²SCAN": 7.42, "r²SCAN+rVV10": 7.56, "PBEsol": 8.16, "RPBE": 7.07}, {"member": "Ta from atom 48, with 5 bonds to N", "note": "Its own record lists doubts.", "r²SCAN": 9.26, "r²SCAN+rVV10": 9.72, "PBEsol": 10.73, "RPBE": 8.29}], "agreement": {"margin": 0.1, "all methods": {"on_each_member's_sign": {"agree": 2, "disagree": 0}, "on_each_pair's_order": {"agree": 1, "disagree": 0}}, "r²SCAN+rVV10 against r²SCAN": {"on_each_member's_sign": {"agree": 2, "disagree": 0}, "on_each_pair's_order": {"agree": 1, "disagree": 0}, "mean_difference": 0.3, "mean_absolute_difference_as_percent_of_the_mean_size": 3.6, "mean_absolute_difference_in_changes_between_members_as_percent_of_their_mean_size": 17.4}, "PBEsol against r²SCAN": {"on_each_member's_sign": {"agree": 2, "disagree": 0}, "on_each_pair's_order": {"agree": 1, "disagree": 0}, "mean_difference": 1.11, "mean_absolute_difference_as_percent_of_the_mean_size": 13.2, "mean_absolute_difference_in_changes_between_members_as_percent_of_their_mean_size": 39.7}, "RPBE against r²SCAN": {"on_each_member's_sign": {"agree": 2, "disagree": 0}, "on_each_pair's_order": {"agree": 1, "disagree": 0}, "mean_difference": -0.66, "mean_absolute_difference_as_percent_of_the_mean_size": 7.9, "mean_absolute_difference_in_changes_between_members_as_percent_of_their_mean_size": 33.7}}}]}